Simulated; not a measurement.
{"material": "amorphous Lu₀.₉Si₀.₁O₁.₅₅ on 4H-SiC", "family": "amorphous insulators on GaN and silicon carbide", "design": {"channel": "4H-SiC", "host": "Lu", "guest": "Si", "share": 0.1, "nitrogen": 0}, "what": "one periodic stack of amorphous Lu₀.₉Si₀.₁O₁.₅₅ and 4H-SiC(0001), with two interfaces", "formula": "Lu34C120H24O71Si124", "method": "Quenched from the melt with the learned potential PET-MAD, and partly relaxed in r²SCAN with the channel's inner planes held. The barriers use this stack's line-up, HSE06 edges for the channel, and dielectric-dependent PBE0 edges for the vibrating glass. The channel is two mirrored halves, whose backs are capped with hydrogen and face each other across a gap.", "check_against_measurements": {"summary": "Barriers for holes were compared with 18 photoemission values from three groups, mostly of simple oxides on GaN. A change of insulator within one group's values was 0.63 eV off, against 1.03 eV for predicting no change, but among the metal oxides alone it was hardly better than predicting no change. Barriers for electrons failed the same check (1.6 eV off, no better than no change), and oxynitrides, the interface's own dipole and the other properties are unchecked.", "properties": {"barrier for holes": {"bar": "missed, with an error in a change of 0.63 eV, where 0.5 was allowed and predicting no change gives 1.03", "least_change_taken_as_resolved": "0.65 eV"}}, "failed": {"barrier for electrons": "an error in a change of 1.63 eV, against a bar of 0.50 and 1.60 for predicting no change"}}, "known_limit": "Against 12 measured cases on GaN and SiC, ten of this method's conduction edges were within about 0.8 eV, as often high as low. MgO's was about 3 eV too low, and that of an oxide of Al and Ti 1.5 eV too high. So a change in the barrier for electrons between insulators was no better than predicting none.", "caveats": ["By our own rule, a cell is partly crystallised if its cations' strongest Bragg peak is over half a perfect crystal's. Glassy ones have 0.15 to 0.4 of it, and some lie between.", "The hybrid's gaps of these glasses can miss those of real films by about 2 eV either way. Silica's is 9.9 eV against a measured 8.9 (Afanas'ev and Stesmans, 2000), and MgO's barriers on GaN are 2.3 eV for holes and 0.1 for electrons, against a measured 1.2 and 2.8 (Supardan and colleagues, 2019)."], "quench_ps": 14.1, "partly_crystallised": false, "strongest_bragg_peak_of_the_cations": 0.285, "barriers_ev": {"electrons": 0.348, "holes": 2.393}, "r2scan_gap_at_one_k_point_ev": 2.901, "largest_force_left_ev_angstrom": 0.388, "structure_from_learned_potential": {"lattice_angstrom": [[9.228, 5.328, 0.0], [-9.228, 5.328, 0.0], [0.0, 0.0, 44.361]], "sites_fractional": [["Si", 0.9942, 0.4999, 0.617], ["Si", 0.1609, 0.8326, 0.6194], ["Si", 0.9996, 0.0017, 0.6184], ["Si", 0.1651, 0.3353, 0.6198], ["Si", 0.334, 0.667, 0.6189], ["Si", 0.3314, 0.1657, 0.6194], ["Si", 0.4979, 0.4987, 0.616], ["Si", 0.6626, 0.8349, 0.6169], ["Si", 0.4961, 0.9993, 0.6197], ["Si", 0.6702, 0.3345, 0.6142], ["Si", 0.8279, 0.6654, 0.6175], ["Si", 0.8302, 0.1705, 0.6172], ["C", 0.1647, 0.6667, 0.6053], ["C", 0.3296, 0.999, 0.6049], ["C", 0.1668, 0.169, 0.6048], ["C", 0.3306, 0.4995, 0.6037], ["C", 0.4963, 0.8345, 0.6036], ["C", 0.4987, 0.3308, 0.6036], ["C", 0.6635, 0.6677, 0.6029], ["C", 0.8328, 0.0033, 0.6045], ["C", 0.6629, 0.1636, 0.6028], ["C", 0.833, 0.5029, 0.6018], ["C", 0.9968, 0.8336, 0.6039], ["C", 0.9986, 0.3345, 0.6039], ["Si", 0.1665, 0.6669, 0.5617], ["Si", 0.3325, 0.9997, 0.5618], ["Si", 0.1669, 0.1671, 0.5617], ["Si", 0.3325, 0.4999, 0.5612], ["Si", 0.4989, 0.8334, 0.5612], ["Si", 0.4991, 0.3322, 0.5608], ["Si", 0.6661, 0.667, 0.5607], ["Si", 0.8335, 0.0009, 0.5612], ["Si", 0.6656, 0.1652, 0.5606], ["Si", 0.8338, 0.501, 0.5601], ["Si", 0.9998, 0.8336, 0.5613], ["Si", 0.0, 0.3334, 0.5611], ["C", 0.1667, 0.5, 0.5469], ["C", 0.3333, 0.8333, 0.5469], ["C", 0.1667, 1.0, 0.5469], ["C", 0.3333, 0.3333, 0.5469], ["C", 0.5, 0.6667, 0.5469], ["C", 0.5, 0.1667, 0.5469], ["C", 0.6667, 0.5, 0.5469], ["C", 0.8333, 0.8333, 0.5469], ["C", 0.6667, 1.0, 0.5469], ["C", 0.8333, 0.3333, 0.5469], ["C", 0.0, 0.6667, 0.5469], ["C", 0.0, 0.1667, 0.5469], ["Si", 0.1667, 0.5, 0.5042], ["Si", 0.3333, 0.8333, 0.5042], ["Si", 0.1667, 1.0, 0.5042], ["Si", 0.3333, 0.3333, 0.5042], ["Si", 0.5, 0.6667, 0.5042], ["Si", 0.5, 0.1667, 0.5042], ["Si", 0.6667, 0.5, 0.5042], ["Si", 0.8333, 0.8333, 0.5042], ["Si", 0.6667, 1.0, 0.5042], ["Si", 0.8333, 0.3333, 0.5042], ["Si", 0.0, 0.6667, 0.5042], ["Si", 0.0, 0.1667, 0.5042], ["C", 0.1667, 0.6667, 0.49], ["C", 0.3333, 0.0, 0.49], ["C", 0.1667, 0.1667, 0.49], ["C", 0.3333, 0.5, 0.49], ["C", 0.5, 0.8333, 0.49], ["C", 0.5, 0.3333, 0.49], ["C", 0.6667, 0.6667, 0.49], ["C", 0.8333, 0.0, 0.49], ["C", 0.6667, 0.1667, 0.49], ["C", 0.8333, 0.5, 0.49], ["C", 0.0, 0.8333, 0.49], ["C", 0.0, 0.3333, 0.49], ["Si", 0.1667, 0.6667, 0.4475], ["Si", 0.3333, 0.0, 0.4475], ["Si", 0.1667, 0.1667, 0.4475], ["Si", 0.3333, 0.5, 0.4475], ["Si", 0.5, 0.8333, 0.4475], ["Si", 0.5, 0.3333, 0.4475], ["Si", 0.6667, 0.6667, 0.4475], ["Si", 0.8333, 0.0, 0.4475], ["Si", 0.6667, 0.1667, 0.4475], ["Si", 0.8333, 0.5, 0.4475], ["Si", 0.0, 0.8333, 0.4475], ["Si", 0.0, 0.3333, 0.4475], ["C", 1.0, 0.5, 0.4334], ["C", 0.1667, 0.8333, 0.4334], ["C", 0.0, 0.0, 0.4334], ["C", 0.1667, 0.3333, 0.4334], ["C", 0.3333, 0.6667, 0.4334], ["C", 0.3333, 0.1667, 0.4334], ["C", 0.5, 0.5, 0.4334], ["C", 0.6667, 0.8333, 0.4334], ["C", 0.5, 1.0, 0.4334], ["C", 0.6667, 0.3333, 0.4334], ["C", 0.8333, 0.6667, 0.4334], ["C", 0.8333, 0.1667, 0.4334], ["Si", 1.0, 0.5, 0.3907], ["Si", 0.1667, 0.8333, 0.3907], ["Si", 0.0, 0.0, 0.3907], ["Si", 0.1667, 0.3333, 0.3907], ["Si", 0.3333, 0.6667, 0.3907], ["Si", 0.3333, 0.1667, 0.3907], ["Si", 0.5, 0.5, 0.3907], ["Si", 0.6667, 0.8333, 0.3907], ["Si", 0.5, 1.0, 0.3907], ["Si", 0.6667, 0.3333, 0.3907], ["Si", 0.8333, 0.6667, 0.3907], ["Si", 0.8333, 0.1667, 0.3907], ["C", 0.1667, 0.6667, 0.3765], ["C", 0.3333, 0.0, 0.3765], ["C", 0.1667, 0.1667, 0.3765], ["C", 0.3333, 0.5, 0.3765], ["C", 0.5, 0.8333, 0.3765], ["C", 0.5, 0.3333, 0.3765], ["C", 0.6667, 0.6667, 0.3765], ["C", 0.8333, 0.0, 0.3765], ["C", 0.6667, 0.1667, 0.3765], ["C", 0.8333, 0.5, 0.3765], ["C", 0.0, 0.8333, 0.3765], ["C", 0.0, 0.3333, 0.3765], ["H", 0.1667, 0.6667, 0.3524], ["H", 0.3333, 0.0, 0.3524], ["H", 0.1667, 0.1667, 0.3524], ["H", 0.3333, 0.5, 0.3524], ["H", 0.5, 0.8333, 0.3524], ["H", 0.5, 0.3333, 0.3524], ["H", 0.6667, 0.6667, 0.3524], ["H", 0.8333, 0.0, 0.3524], ["H", 0.6667, 0.1667, 0.3524], ["H", 0.8333, 0.5, 0.3524], ["H", 0.0, 0.8333, 0.3524], ["H", 0.0, 0.3333, 0.3524], ["Si", 0.0004, 0.5062, 0.9997], ["Si", 0.168, 0.8376, 0.999], ["Si", 0.0061, 0.0074, 0.9994], ["Si", 0.1677, 0.3364, 0.0025], ["Si", 0.3342, 0.6679, 0.0001], ["Si", 0.3402, 0.1677, 0.9998], ["Si", 0.496, 0.4945, 0.0007], ["Si", 0.6671, 0.8324, 0.0012], ["Si", 0.5029, 0.0029, 0.9988], ["Si", 0.6707, 0.3397, 0.9992], ["Si", 0.8368, 0.6768, 0.0002], ["Si", 0.8392, 0.1732, 0.9998], ["C", 0.1678, 0.6698, 0.0135], ["C", 0.3367, 0.001, 0.0138], ["C", 0.1731, 0.1706, 0.0143], ["C", 0.3345, 0.5029, 0.0151], ["C", 0.5011, 0.8362, 0.0139], ["C", 0.5034, 0.3334, 0.0146], ["C", 0.6649, 0.6651, 0.0143], ["C", 0.8355, 0.0032, 0.0135], ["C", 0.6694, 0.1704, 0.0128], ["C", 0.8351, 0.5062, 0.0136], ["C", 0.0037, 0.8398, 0.0143], ["C", 0.0009, 0.339, 0.0147], ["Si", 0.1667, 0.6671, 0.0564], ["Si", 0.3339, 0.0, 0.0565], ["Si", 0.168, 0.1669, 0.0568], ["Si", 0.3337, 0.5008, 0.0572], ["Si", 0.4999, 0.834, 0.0567], ["Si", 0.5007, 0.3332, 0.0569], ["Si", 0.6663, 0.6661, 0.0569], ["Si", 0.8338, 0.0006, 0.0565], ["Si", 0.6668, 0.1671, 0.0563], ["Si", 0.8335, 0.5011, 0.0565], ["Si", 0.0008, 0.8346, 0.0567], ["Si", 0.9998, 0.3344, 0.0571], ["C", 0.1667, 0.5, 0.0708], ["C", 0.3333, 0.8333, 0.0708], ["C", 0.1667, 1.0, 0.0708], ["C", 0.3333, 0.3333, 0.0708], ["C", 0.5, 0.6667, 0.0708], ["C", 0.5, 0.1667, 0.0708], ["C", 0.6667, 0.5, 0.0708], ["C", 0.8333, 0.8333, 0.0708], ["C", 0.6667, 1.0, 0.0708], ["C", 0.8333, 0.3333, 0.0708], ["C", 0.0, 0.6667, 0.0708], ["C", 0.0, 0.1667, 0.0708], ["Si", 0.1667, 0.5, 0.1135], ["Si", 0.3333, 0.8333, 0.1135], ["Si", 0.1667, 1.0, 0.1135], ["Si", 0.3333, 0.3333, 0.1135], ["Si", 0.5, 0.6667, 0.1135], ["Si", 0.5, 0.1667, 0.1135], ["Si", 0.6667, 0.5, 0.1135], ["Si", 0.8333, 0.8333, 0.1135], ["Si", 0.6667, 1.0, 0.1135], ["Si", 0.8333, 0.3333, 0.1135], ["Si", 0.0, 0.6667, 0.1135], ["Si", 0.0, 0.1667, 0.1135], ["C", 0.1667, 0.6667, 0.1277], ["C", 0.3333, 0.0, 0.1277], ["C", 0.1667, 0.1667, 0.1277], ["C", 0.3333, 0.5, 0.1277], ["C", 0.5, 0.8333, 0.1277], ["C", 0.5, 0.3333, 0.1277], ["C", 0.6667, 0.6667, 0.1277], ["C", 0.8333, 0.0, 0.1277], ["C", 0.6667, 0.1667, 0.1277], ["C", 0.8333, 0.5, 0.1277], ["C", 0.0, 0.8333, 0.1277], ["C", 0.0, 0.3333, 0.1277], ["Si", 0.1667, 0.6667, 0.1703], ["Si", 0.3333, 0.0, 0.1703], ["Si", 0.1667, 0.1667, 0.1703], ["Si", 0.3333, 0.5, 0.1703], ["Si", 0.5, 0.8333, 0.1703], ["Si", 0.5, 0.3333, 0.1703], ["Si", 0.6667, 0.6667, 0.1703], ["Si", 0.8333, 0.0, 0.1703], ["Si", 0.6667, 0.1667, 0.1703], ["Si", 0.8333, 0.5, 0.1703], ["Si", 0.0, 0.8333, 0.1703], ["Si", 0.0, 0.3333, 0.1703], ["C", 1.0, 0.5, 0.1843], ["C", 0.1667, 0.8333, 0.1843], ["C", 0.0, 0.0, 0.1843], ["C", 0.1667, 0.3333, 0.1843], ["C", 0.3333, 0.6667, 0.1843], ["C", 0.3333, 0.1667, 0.1843], ["C", 0.5, 0.5, 0.1843], ["C", 0.6667, 0.8333, 0.1843], ["C", 0.5, 1.0, 0.1843], ["C", 0.6667, 0.3333, 0.1843], ["C", 0.8333, 0.6667, 0.1843], ["C", 0.8333, 0.1667, 0.1843], ["Si", 1.0, 0.5, 0.227], ["Si", 0.1667, 0.8333, 0.227], ["Si", 0.0, 0.0, 0.227], ["Si", 0.1667, 0.3333, 0.227], ["Si", 0.3333, 0.6667, 0.227], ["Si", 0.3333, 0.1667, 0.227], ["Si", 0.5, 0.5, 0.227], ["Si", 0.6667, 0.8333, 0.227], ["Si", 0.5, 1.0, 0.227], ["Si", 0.6667, 0.3333, 0.227], ["Si", 0.8333, 0.6667, 0.227], ["Si", 0.8333, 0.1667, 0.227], ["C", 0.1667, 0.6667, 0.2413], ["C", 0.3333, 0.0, 0.2413], ["C", 0.1667, 0.1667, 0.2413], ["C", 0.3333, 0.5, 0.2413], ["C", 0.5, 0.8333, 0.2413], ["C", 0.5, 0.3333, 0.2413], ["C", 0.6667, 0.6667, 0.2413], ["C", 0.8333, 0.0, 0.2413], ["C", 0.6667, 0.1667, 0.2413], ["C", 0.8333, 0.5, 0.2413], ["C", 0.0, 0.8333, 0.2413], ["C", 0.0, 0.3333, 0.2413], ["H", 0.1667, 0.6667, 0.2654], ["H", 0.3333, 0.0, 0.2654], ["H", 0.1667, 0.1667, 0.2654], ["H", 0.3333, 0.5, 0.2654], ["H", 0.5, 0.8333, 0.2654], ["H", 0.5, 0.3333, 0.2654], ["H", 0.6667, 0.6667, 0.2654], ["H", 0.8333, 0.0, 0.2654], ["H", 0.6667, 0.1667, 0.2654], ["H", 0.8333, 0.5, 0.2654], ["H", 0.0, 0.8333, 0.2654], ["H", 0.0, 0.3333, 0.2654], ["O", 0.5476, 0.9005, 0.7895], ["Lu", 0.4068, 0.4284, 0.7431], ["Lu", 0.259, 0.2582, 0.935], ["Lu", 0.3167, 0.8189, 0.9337], ["Lu", 0.5403, 0.3488, 0.6821], ["Lu", 0.1231, 0.7387, 0.7539], ["O", 0.6601, 0.8208, 0.9643], ["Lu", 0.7439, 0.7073, 0.7449], ["O", 0.1732, 0.8414, 0.9625], ["O", 0.5256, 0.6725, 0.7543], ["O", 0.5772, 0.1621, 0.7951], ["Lu", 0.7326, 0.0035, 0.6887], ["Si", 0.7814, 0.3, 0.8819], ["O", 0.5071, 0.3641, 0.8303], ["O", 0.818, 0.9462, 0.9039], ["O", 0.0022, 0.0042, 0.6554], ["O", 0.5061, 0.9269, 0.8516], ["O", 0.3899, 0.0077, 0.8998], ["O", 0.3353, 0.9714, 0.7549], ["O", 0.1588, 0.3354, 0.966], ["Lu", 0.3583, 0.9447, 0.8028], ["O", 0.4715, 0.4702, 0.9643], ["O", 0.9169, 0.9072, 0.767], ["O", 0.705, 0.3055, 0.7022], ["O", 0.7429, 0.8152, 0.7048], ["O", 0.1605, 0.3367, 0.6566], ["O", 0.2616, 0.7582, 0.7132], ["O", 0.2661, 0.938, 0.8488], ["O", 0.2688, 0.7124, 0.7843], ["O", 0.4939, 0.0017, 0.6565], ["Lu", 0.7227, 0.0921, 0.8111], ["O", 0.7024, 0.6385, 0.7938], ["O", 0.6956, 0.3412, 0.6509], ["Lu", 0.5098, 0.6414, 0.9358], ["O", 0.8435, 0.6978, 0.9636], ["O", 0.8185, 0.657, 0.6537], ["Lu", 0.3186, 0.957, 0.6882], ["O", 0.5927, 0.5242, 0.7121], ["O", 0.5155, 0.8233, 0.9121], ["O", 0.3392, 0.6698, 0.9629], ["O", 0.6952, 0.381, 0.8953], ["O", 0.2612, 0.7343, 0.8841], ["O", 0.6539, 0.3954, 0.7591], ["Lu", 0.5296, 0.6498, 0.6833], ["Lu", 0.0851, 0.485, 0.7942], ["Lu", 0.8543, 0.4612, 0.7364], ["O", 0.9919, 0.5081, 0.9618], ["O", 0.7121, 0.1612, 0.9044], ["Lu", 0.1525, 0.0422, 0.7588], ["O", 0.9467, 0.4214, 0.8939], ["O", 0.1506, 0.831, 0.6566], ["O", 0.0813, 0.5014, 0.7449], ["O", 0.6559, 0.8395, 0.6534], ["O", 0.3408, 0.6616, 0.6557], ["O", 0.9223, 0.6741, 0.7251], ["Lu", 0.5409, 0.698, 0.8036], ["O", 0.329, 0.5079, 0.7086], ["O", 0.1186, 0.5267, 0.8406], ["Lu", 0.5306, 0.2004, 0.9284], ["O", 0.6722, 0.6303, 0.9093], ["Si", 0.3493, 0.3256, 0.8154], ["Lu", 0.8236, 0.5447, 0.9325], ["O", 0.9896, 0.7146, 0.9065], ["Lu", 0.2702, 0.5071, 0.8665], ["Lu", 0.1723, 0.5464, 0.6895], ["Lu", 0.9943, 0.2597, 0.7402], ["Lu", 0.6474, 0.8455, 0.8719], ["Lu", 0.4412, 0.8128, 0.7465], ["O", 0.8254, 0.6015, 0.8454], ["O", 0.5072, 0.005, 0.9606], ["Lu", 0.0232, 0.63, 0.8664], ["O", 0.7689, 0.2717, 0.8463], ["O", 0.8193, 0.1887, 0.6553], ["Lu", 0.7052, 0.0007, 0.9354], ["O", 0.2867, 0.1741, 0.7977], ["O", 0.4055, 0.2214, 0.7185], ["O", 0.3349, 0.1684, 0.6572], ["O", 0.4244, 0.2966, 0.9006], ["O", 0.9072, 0.2483, 0.7845], ["O", 0.1368, 0.9728, 0.7104], ["O", 0.2528, 0.306, 0.8463], ["Lu", 0.711, 0.4221, 0.8053], ["O", 0.6763, 0.3497, 0.9618], ["O", 0.3584, 0.4573, 0.795], ["Lu", 0.6111, 0.4998, 0.8707], ["Lu", 0.9616, 0.8889, 0.9251], ["Si", 0.8287, 0.3359, 0.673], ["Lu", 0.0262, 0.3665, 0.9354], ["Lu", 0.8977, 0.8102, 0.81], ["O", 0.4991, 0.6261, 0.8547], ["Lu", 0.5416, 0.1676, 0.7455], ["O", 0.9466, 0.3657, 0.7013], ["O", 0.7545, 0.8943, 0.8285], ["O", 0.4996, 0.4889, 0.6527], ["Si", 0.366, 0.8994, 0.8711], ["O", 0.1369, 0.0797, 0.9044], ["O", 0.8525, 0.1867, 0.9625], ["Lu", 0.28, 0.1361, 0.8702], ["O", 0.9718, 0.482, 0.6545], ["O", 0.9305, 0.5499, 0.7848], ["O", 0.9412, 0.1075, 0.7067], ["O", 0.1817, 0.247, 0.7411], ["Lu", 0.9413, 0.8171, 0.6851], ["O", 0.5838, 0.0062, 0.7219], ["O", 0.0183, 0.0248, 0.9631], ["Lu", 0.1532, 0.1729, 0.6883], ["O", 0.1159, 0.8652, 0.793], ["O", 0.3588, 0.1693, 0.9627], ["O", 0.2382, 0.4391, 0.9115]]}, "structure_after_r2scan": {"lattice_angstrom": [[9.228, 5.328, 0.0], [-9.228, 5.328, 0.0], [0.0, 0.0, 44.361]], "sites_fractional": [["Si", 0.9934, 0.4969, 0.6168], ["Si", 0.1597, 0.8293, 0.6198], ["Si", 0.9957, 0.9959, 0.6177], ["Si", 0.1641, 0.333, 0.6197], ["Si", 0.3328, 0.6637, 0.6188], ["Si", 0.3289, 0.1616, 0.6192], ["Si", 0.4963, 0.4933, 0.616], ["Si", 0.6609, 0.8311, 0.6166], ["Si", 0.4952, 0.9971, 0.6198], ["Si", 0.6697, 0.3322, 0.6143], ["Si", 0.8265, 0.6621, 0.6175], ["Si", 0.8286, 0.1665, 0.6167], ["C", 0.1639, 0.6639, 0.6054], ["C", 0.3283, 0.9959, 0.605], ["C", 0.164, 0.1654, 0.6049], ["C", 0.3301, 0.4967, 0.6038], ["C", 0.4951, 0.832, 0.6037], ["C", 0.4977, 0.3268, 0.6035], ["C", 0.6617, 0.6641, 0.6031], ["C", 0.8305, 0.9996, 0.6041], ["C", 0.6619, 0.1615, 0.6028], ["C", 0.8321, 0.5005, 0.6018], ["C", 0.9956, 0.8299, 0.6039], ["C", 0.9975, 0.3316, 0.6039], ["Si", 0.1663, 0.6664, 0.5618], ["Si", 0.3322, 0.999, 0.5619], ["Si", 0.1665, 0.1666, 0.5617], ["Si", 0.3325, 0.4995, 0.5613], ["Si", 0.4985, 0.8331, 0.5613], ["Si", 0.4991, 0.3315, 0.5608], ["Si", 0.6658, 0.6663, 0.5608], ["Si", 0.8329, 0.0002, 0.5611], ["Si", 0.6653, 0.1648, 0.5607], ["Si", 0.8337, 0.5007, 0.5602], ["Si", 0.9996, 0.8327, 0.5614], ["Si", 0.9999, 0.3329, 0.5612], ["C", 0.1667, 0.5, 0.5469], ["C", 0.3333, 0.8333, 0.5469], ["C", 0.1667, 1.0, 0.5469], ["C", 0.3333, 0.3333, 0.5469], ["C", 0.5, 0.6667, 0.5469], ["C", 0.5, 0.1667, 0.5469], ["C", 0.6667, 0.5, 0.5469], ["C", 0.8333, 0.8333, 0.5469], ["C", 0.6667, 1.0, 0.5469], ["C", 0.8333, 0.3333, 0.5469], ["C", 0.0, 0.6667, 0.5469], ["C", 0.0, 0.1667, 0.5469], ["Si", 0.1667, 0.5, 0.5042], ["Si", 0.3333, 0.8333, 0.5042], ["Si", 0.1667, 1.0, 0.5042], ["Si", 0.3333, 0.3333, 0.5042], ["Si", 0.5, 0.6667, 0.5042], ["Si", 0.5, 0.1667, 0.5042], ["Si", 0.6667, 0.5, 0.5042], ["Si", 0.8333, 0.8333, 0.5042], ["Si", 0.6667, 1.0, 0.5042], ["Si", 0.8333, 0.3333, 0.5042], ["Si", 0.0, 0.6667, 0.5042], ["Si", 0.0, 0.1667, 0.5042], ["C", 0.1667, 0.6667, 0.49], ["C", 0.3333, 0.0, 0.49], ["C", 0.1667, 0.1667, 0.49], ["C", 0.3333, 0.5, 0.49], ["C", 0.5, 0.8333, 0.49], ["C", 0.5, 0.3333, 0.49], ["C", 0.6667, 0.6667, 0.49], ["C", 0.8333, 0.0, 0.49], ["C", 0.6667, 0.1667, 0.49], ["C", 0.8333, 0.5, 0.49], ["C", 0.0, 0.8333, 0.49], ["C", 0.0, 0.3333, 0.49], ["Si", 0.1667, 0.6667, 0.4475], ["Si", 0.3333, 0.0, 0.4475], ["Si", 0.1667, 0.1667, 0.4475], ["Si", 0.3333, 0.5, 0.4475], ["Si", 0.5, 0.8333, 0.4475], ["Si", 0.5, 0.3333, 0.4475], ["Si", 0.6667, 0.6667, 0.4475], ["Si", 0.8333, 0.0, 0.4475], ["Si", 0.6667, 0.1667, 0.4475], ["Si", 0.8333, 0.5, 0.4475], ["Si", 0.0, 0.8333, 0.4475], ["Si", 0.0, 0.3333, 0.4475], ["C", 1.0, 0.5, 0.4334], ["C", 0.1667, 0.8333, 0.4334], ["C", 0.0, 0.0, 0.4334], ["C", 0.1667, 0.3333, 0.4334], ["C", 0.3333, 0.6667, 0.4334], ["C", 0.3333, 0.1667, 0.4334], ["C", 0.5, 0.5, 0.4334], ["C", 0.6667, 0.8333, 0.4334], ["C", 0.5, 1.0, 0.4334], ["C", 0.6667, 0.3333, 0.4334], ["C", 0.8333, 0.6667, 0.4334], ["C", 0.8333, 0.1667, 0.4334], ["Si", 1.0, 0.5, 0.3907], ["Si", 0.1667, 0.8333, 0.3907], ["Si", 0.0, 0.0, 0.3907], ["Si", 0.1667, 0.3333, 0.3907], ["Si", 0.3333, 0.6667, 0.3907], ["Si", 0.3333, 0.1667, 0.3907], ["Si", 0.5, 0.5, 0.3907], ["Si", 0.6667, 0.8333, 0.3907], ["Si", 0.5, 1.0, 0.3907], ["Si", 0.6667, 0.3333, 0.3907], ["Si", 0.8333, 0.6667, 0.3907], ["Si", 0.8333, 0.1667, 0.3907], ["C", 0.1667, 0.6667, 0.3765], ["C", 0.3333, 0.0, 0.3765], ["C", 0.1667, 0.1667, 0.3765], ["C", 0.3333, 0.5, 0.3765], ["C", 0.5, 0.8333, 0.3765], ["C", 0.5, 0.3333, 0.3765], ["C", 0.6667, 0.6667, 0.3765], ["C", 0.8333, 0.0, 0.3765], ["C", 0.6667, 0.1667, 0.3765], ["C", 0.8333, 0.5, 0.3765], ["C", 0.0, 0.8333, 0.3765], ["C", 0.0, 0.3333, 0.3765], ["H", 0.1667, 0.6667, 0.3524], ["H", 0.3333, 0.0, 0.3524], ["H", 0.1667, 0.1667, 0.3524], ["H", 0.3333, 0.5, 0.3524], ["H", 0.5, 0.8333, 0.3524], ["H", 0.5, 0.3333, 0.3524], ["H", 0.6667, 0.6667, 0.3524], ["H", 0.8333, 0.0, 0.3524], ["H", 0.6667, 0.1667, 0.3524], ["H", 0.8333, 0.5, 0.3524], ["H", 0.0, 0.8333, 0.3524], ["H", 0.0, 0.3333, 0.3524], ["Si", 0.003, 0.5038, 0.9998], ["Si", 0.1679, 0.8356, 0.9994], ["Si", 0.0074, 0.0063, 0.9988], ["Si", 0.1691, 0.3362, 0.0014], ["Si", 0.3359, 0.6666, 0.9999], ["Si", 0.3401, 0.1682, 0.0], ["Si", 0.4994, 0.4955, 0.0005], ["Si", 0.6696, 0.833, 0.0012], ["Si", 0.5018, 0.0024, 0.9992], ["Si", 0.6711, 0.3378, 0.9995], ["Si", 0.8363, 0.6742, 1.0], ["Si", 0.8392, 0.1711, 0.0006], ["C", 0.1694, 0.6684, 0.0136], ["C", 0.336, 0.0007, 0.0139], ["C", 0.1727, 0.1702, 0.0139], ["C", 0.3358, 0.5017, 0.0146], ["C", 0.5024, 0.8358, 0.0136], ["C", 0.5042, 0.3333, 0.0146], ["C", 0.6668, 0.6658, 0.0144], ["C", 0.8374, 0.0024, 0.0136], ["C", 0.6695, 0.1689, 0.0132], ["C", 0.8369, 0.505, 0.0134], ["C", 0.0032, 0.8381, 0.0139], ["C", 0.0024, 0.3374, 0.0147], ["Si", 0.167, 0.6667, 0.0564], ["Si", 0.3338, 1.0, 0.0565], ["Si", 0.1678, 0.1668, 0.0566], ["Si", 0.3337, 0.5004, 0.0569], ["Si", 0.5001, 0.8338, 0.0565], ["Si", 0.5007, 0.3331, 0.0568], ["Si", 0.6665, 0.6661, 0.0568], ["Si", 0.8342, 0.0003, 0.0565], ["Si", 0.6666, 0.1668, 0.0564], ["Si", 0.8338, 0.5009, 0.0564], ["Si", 0.0005, 0.8343, 0.0565], ["Si", 0.0003, 0.3343, 0.057], ["C", 0.1667, 0.5, 0.0708], ["C", 0.3333, 0.8333, 0.0708], ["C", 0.1667, 1.0, 0.0708], ["C", 0.3333, 0.3333, 0.0708], ["C", 0.5, 0.6667, 0.0708], ["C", 0.5, 0.1667, 0.0708], ["C", 0.6667, 0.5, 0.0708], ["C", 0.8333, 0.8333, 0.0708], ["C", 0.6667, 1.0, 0.0708], ["C", 0.8333, 0.3333, 0.0708], ["C", 0.0, 0.6667, 0.0708], ["C", 0.0, 0.1667, 0.0708], ["Si", 0.1667, 0.5, 0.1135], ["Si", 0.3333, 0.8333, 0.1135], ["Si", 0.1667, 1.0, 0.1135], ["Si", 0.3333, 0.3333, 0.1135], ["Si", 0.5, 0.6667, 0.1135], ["Si", 0.5, 0.1667, 0.1135], ["Si", 0.6667, 0.5, 0.1135], ["Si", 0.8333, 0.8333, 0.1135], ["Si", 0.6667, 1.0, 0.1135], ["Si", 0.8333, 0.3333, 0.1135], ["Si", 0.0, 0.6667, 0.1135], ["Si", 0.0, 0.1667, 0.1135], ["C", 0.1667, 0.6667, 0.1277], ["C", 0.3333, 0.0, 0.1277], ["C", 0.1667, 0.1667, 0.1277], ["C", 0.3333, 0.5, 0.1277], ["C", 0.5, 0.8333, 0.1277], ["C", 0.5, 0.3333, 0.1277], ["C", 0.6667, 0.6667, 0.1277], ["C", 0.8333, 0.0, 0.1277], ["C", 0.6667, 0.1667, 0.1277], ["C", 0.8333, 0.5, 0.1277], ["C", 0.0, 0.8333, 0.1277], ["C", 0.0, 0.3333, 0.1277], ["Si", 0.1667, 0.6667, 0.1703], ["Si", 0.3333, 0.0, 0.1703], ["Si", 0.1667, 0.1667, 0.1703], ["Si", 0.3333, 0.5, 0.1703], ["Si", 0.5, 0.8333, 0.1703], ["Si", 0.5, 0.3333, 0.1703], ["Si", 0.6667, 0.6667, 0.1703], ["Si", 0.8333, 0.0, 0.1703], ["Si", 0.6667, 0.1667, 0.1703], ["Si", 0.8333, 0.5, 0.1703], ["Si", 0.0, 0.8333, 0.1703], ["Si", 0.0, 0.3333, 0.1703], ["C", 1.0, 0.5, 0.1843], ["C", 0.1667, 0.8333, 0.1843], ["C", 0.0, 0.0, 0.1843], ["C", 0.1667, 0.3333, 0.1843], ["C", 0.3333, 0.6667, 0.1843], ["C", 0.3333, 0.1667, 0.1843], ["C", 0.5, 0.5, 0.1843], ["C", 0.6667, 0.8333, 0.1843], ["C", 0.5, 1.0, 0.1843], ["C", 0.6667, 0.3333, 0.1843], ["C", 0.8333, 0.6667, 0.1843], ["C", 0.8333, 0.1667, 0.1843], ["Si", 1.0, 0.5, 0.227], ["Si", 0.1667, 0.8333, 0.227], ["Si", 0.0, 0.0, 0.227], ["Si", 0.1667, 0.3333, 0.227], ["Si", 0.3333, 0.6667, 0.227], ["Si", 0.3333, 0.1667, 0.227], ["Si", 0.5, 0.5, 0.227], ["Si", 0.6667, 0.8333, 0.227], ["Si", 0.5, 1.0, 0.227], ["Si", 0.6667, 0.3333, 0.227], ["Si", 0.8333, 0.6667, 0.227], ["Si", 0.8333, 0.1667, 0.227], ["C", 0.1667, 0.6667, 0.2413], ["C", 0.3333, 0.0, 0.2413], ["C", 0.1667, 0.1667, 0.2413], ["C", 0.3333, 0.5, 0.2413], ["C", 0.5, 0.8333, 0.2413], ["C", 0.5, 0.3333, 0.2413], ["C", 0.6667, 0.6667, 0.2413], ["C", 0.8333, 0.0, 0.2413], ["C", 0.6667, 0.1667, 0.2413], ["C", 0.8333, 0.5, 0.2413], ["C", 0.0, 0.8333, 0.2413], ["C", 0.0, 0.3333, 0.2413], ["H", 0.1667, 0.6667, 0.2654], ["H", 0.3333, 0.0, 0.2654], ["H", 0.1667, 0.1667, 0.2654], ["H", 0.3333, 0.5, 0.2654], ["H", 0.5, 0.8333, 0.2654], ["H", 0.5, 0.3333, 0.2654], ["H", 0.6667, 0.6667, 0.2654], ["H", 0.8333, 0.0, 0.2654], ["H", 0.6667, 0.1667, 0.2654], ["H", 0.8333, 0.5, 0.2654], ["H", 0.0, 0.8333, 0.2654], ["H", 0.0, 0.3333, 0.2654], ["O", 0.5423, 0.8831, 0.7883], ["Lu", 0.3987, 0.413, 0.7421], ["Lu", 0.2245, 0.2194, 0.9339], ["Lu", 0.314, 0.8165, 0.9345], ["Lu", 0.534, 0.3296, 0.6818], ["Lu", 0.1083, 0.7381, 0.7553], ["O", 0.6695, 0.8267, 0.9639], ["Lu", 0.7328, 0.6898, 0.7461], ["O", 0.1699, 0.8345, 0.963], ["O", 0.5109, 0.6348, 0.7608], ["O", 0.5604, 0.1419, 0.7971], ["Lu", 0.7087, 0.9912, 0.6882], ["Si", 0.7757, 0.3102, 0.8832], ["O", 0.5049, 0.376, 0.8293], ["O", 0.8244, 0.9736, 0.9048], ["O", 0.9909, 0.9905, 0.6547], ["O", 0.5075, 0.9128, 0.8516], ["O", 0.3966, 0.0046, 0.8989], ["O", 0.3207, 0.9661, 0.7562], ["O", 0.1617, 0.3364, 0.9647], ["Lu", 0.3555, 0.924, 0.8027], ["O", 0.4883, 0.4808, 0.964], ["O", 0.9166, 0.8909, 0.7653], ["O", 0.7034, 0.2857, 0.7021], ["O", 0.7228, 0.8004, 0.7067], ["O", 0.1616, 0.3355, 0.6568], ["O", 0.237, 0.7477, 0.7147], ["O", 0.2599, 0.9093, 0.8495], ["O", 0.2563, 0.702, 0.7832], ["O", 0.4946, 0.0008, 0.6568], ["Lu", 0.7104, 0.0781, 0.8119], ["O", 0.7044, 0.6306, 0.7956], ["O", 0.6968, 0.3381, 0.6511], ["Lu", 0.519, 0.649, 0.9366], ["O", 0.8383, 0.6873, 0.963], ["O", 0.8146, 0.6532, 0.6538], ["Lu", 0.3152, 0.952, 0.6898], ["O", 0.5775, 0.5044, 0.7116], ["O", 0.5162, 0.8273, 0.9126], ["O", 0.3436, 0.6688, 0.9625], ["O", 0.688, 0.3896, 0.8977], ["O", 0.2621, 0.7241, 0.8866], ["O", 0.6546, 0.3792, 0.7595], ["Lu", 0.5275, 0.6407, 0.6817], ["Lu", 0.0852, 0.4783, 0.7949], ["Lu", 0.8528, 0.4495, 0.7363], ["O", 0.9985, 0.5018, 0.9618], ["O", 0.7141, 0.176, 0.9067], ["Lu", 0.1604, 0.0468, 0.7565], ["O", 0.9392, 0.4319, 0.8956], ["O", 0.1505, 0.8275, 0.6568], ["O", 0.0737, 0.4824, 0.7458], ["O", 0.6542, 0.8327, 0.6532], ["O", 0.3395, 0.6561, 0.6558], ["O", 0.9079, 0.6588, 0.725], ["Lu", 0.54, 0.6922, 0.8074], ["O", 0.3494, 0.5587, 0.7136], ["O", 0.1047, 0.513, 0.842], ["Lu", 0.5233, 0.203, 0.9294], ["O", 0.6835, 0.6734, 0.9042], ["Si", 0.3454, 0.332, 0.8148], ["Lu", 0.8457, 0.5355, 0.9346], ["O", 0.9861, 0.7125, 0.907], ["Lu", 0.2552, 0.47, 0.8624], ["Lu", 0.17, 0.5477, 0.6899], ["Lu", 0.9815, 0.2451, 0.7393], ["Lu", 0.6541, 0.8373, 0.8747], ["Lu", 0.4184, 0.765, 0.7448], ["O", 0.8297, 0.6044, 0.8465], ["O", 0.5023, 0.0044, 0.9609], ["Lu", 0.034, 0.64, 0.8667], ["O", 0.755, 0.2748, 0.8478], ["O", 0.8176, 0.1812, 0.655], ["Lu", 0.6959, 0.0068, 0.9358], ["O", 0.3175, 0.2459, 0.7834], ["O", 0.4028, 0.1968, 0.718], ["O", 0.329, 0.162, 0.6571], ["O", 0.4065, 0.2801, 0.9017], ["O", 0.8911, 0.2342, 0.7842], ["O", 0.1264, 0.9647, 0.7102], ["O", 0.2322, 0.2516, 0.8429], ["Lu", 0.7104, 0.4184, 0.8055], ["O", 0.6782, 0.3457, 0.9623], ["O", 0.3232, 0.4731, 0.809], ["Lu", 0.6209, 0.5116, 0.8699], ["Lu", 0.9329, 0.8698, 0.9251], ["Si", 0.8292, 0.3283, 0.6726], ["Lu", 0.0133, 0.3468, 0.934], ["Lu", 0.8981, 0.8092, 0.8101], ["O", 0.4909, 0.6169, 0.8581], ["Lu", 0.5351, 0.1477, 0.7464], ["O", 0.9488, 0.3612, 0.7007], ["O", 0.7534, 0.8861, 0.8294], ["O", 0.4957, 0.4752, 0.6526], ["Si", 0.3703, 0.885, 0.8721], ["O", 0.1218, 0.0408, 0.9029], ["O", 0.8509, 0.1802, 0.9635], ["Lu", 0.276, 0.11, 0.8714], ["O", 0.9709, 0.4766, 0.6543], ["O", 0.9315, 0.5497, 0.7853], ["O", 0.9191, 0.092, 0.7056], ["O", 0.1752, 0.2466, 0.7332], ["Lu", 0.9276, 0.8082, 0.6861], ["O", 0.5484, 0.9719, 0.721], ["O", 0.0224, 0.0222, 0.962], ["Lu", 0.1344, 0.158, 0.6856], ["O", 0.1231, 0.8823, 0.7955], ["O", 0.3549, 0.1705, 0.9629], ["O", 0.1902, 0.3777, 0.9057]]}, "definitions": "The barrier for holes is the channel's valence edge less the insulator's, and that for electrons is the insulator's conduction edge less the channel's. By our own rule, the glass's valence edge passes over one filled level for every 20 anions, which in oxides usually puts it 0.2 to 0.7 eV under the highest, and with nitrogen can put it further. Its conduction edge passes over up to as many empty levels that are spread over fewer than ten atoms.", "run_times": ["r²SCAN and HSE06 on the channel's crystal (8 atoms): 8 s on 16 vCPUs (Intel Xeon).", "melt, quench and vibrations of the glass with PET-MAD, 6 runs (102 atoms): 2,100 to 2,197 s each on 4 vCPUs (AMD EPYC).", "r²SCAN relaxation of the glass in the DFT code, 6 runs (102 atoms): 210 to 1,377 s each on 16 vCPUs (AMD EPYC, Intel Xeon).", "levels of the glass in the DFT code, once with HSE06 and twice with dielectric-dependent PBE0, 6 runs (102 atoms): 785 to 1,165 s each on 16 vCPUs (AMD EPYC, Intel Xeon).", "melt and quench of the insulator on the channel with PET-MAD, 10 runs (277 atoms): 814 to 1,359 s each on 16 vCPUs (AMD EPYC, Intel Xeon).", "r²SCAN relaxation of the stack in the DFT code, 10 runs (373 atoms): 285 to 1,320 s each on 16 vCPUs (Intel Xeon)."]}